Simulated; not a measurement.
{"what": "The passage of one Nb atom through monolayer 1H-MoTe₂ with one Mo vacancy.", "series": ["Metals through monolayer 1H-MoTe₂ with one Mo vacancy (the metal changes)", "Nb through openings in monolayer 1H-MoTe₂ (the opening changes)", "Nb through sheets with one metal vacancy (the sheet changes)"], "method": "Plane-wave PAW DFT in our DFT code, with a smooth cutoff about 450 eV, Gaussian smearing of 0.01 eV, a dipole correction and a search for lower electronic states at each minimum and top. Structures, and every value that names no other method, are from r²SCAN+rVV10 on Γ alone, at its own lattice constant. The values of HSE06+rVV10, rev-vdW-DF2, RPBE are single points at those structures, and not their own minima or saddles. HSE06's rVV10 has our DFT code's own fitted damping. RPBE has no dispersion. Each value under energies includes the change that r²SCAN+rVV10 gave on a Γ-centred 3×3 k-mesh. The periodic cell is neutral, with one guest, and the sheet free-standing, with no substrate, metal film or field. Energies are static, with no zero-point or thermal terms, and with collinear spin and no spin–orbit coupling.", "search": "The learned potential PET-MAD-S 1.6 proposed the structures: it dropped the atom on up to ten spots of each face (or of one, where they're alike) and put it at 16 random places in the sheet, all within 2.6 Å of the defect's middle. The minima and tops given here were then relaxed in r²SCAN+rVV10, with every atom free and the cell fixed, the tops by a climbing elastic band. The atom was also dropped into the widest channel, and straight over the potential's best landing, in r²SCAN+rVV10 itself. The path is the lowest over all those hops, which may be joined through copies by symmetry. Hops that looked far lower than the highest weren't climbed. No path was tried on which the atom stays behind in place of one of the sheet's, so a lower route may exist.", "lab_check": "The barriers are unchecked, as we found no measured one for a metal's passage through a known opening. Against related measurements, mostly on supported sheets or bulk crystals, r²SCAN+rVV10 missed two of our marks. Taking a top under the free atom's energy plus 0.3 eV as passable, it gave 4 of 5 reported outcomes (3 of them inferred with DFT's help), but not the only one that was blocked, Au at bilayer silica. For K on graphene it gave a binding 46% (0.46 eV) stronger, and a height just over 7% lower, than those on graphite, against marks of 25% and 7%. It met our marks on 6 bond lengths in graphene's holes (1.2% off on average; 4 are EXAFS fits of N-doped carbon powders) and on adatoms' sites and magnetism (5 of 6 right, but not Co's site).", "known_errors": "The search can miss a lower path or minimum. A second one, with other random starts and twice the effort, moved 5 of 58 random cases' barriers by over 0.1 eV: one down by 0.4 eV (53%), and four up by 8 to 14%. Another learned potential led DFT to a barrier over 0.1 eV lower in 2 of 27 (by 4 to 5%), and to such a deeper minimum in 1 of 28 (by 7% of its binding). Cells about twice as large moved 10 barriers by 0.05 eV on average (1.5% of their mean, but 45% of the smallest), and their binding energies by up to 7%, though the cases that depend most on the k-mesh weren't among them. In 4 cases VASP, on the same structures, differed by up to 0.02 eV in the barrier (at most 8%) and up to 0.13 eV in the binding energy (29% of that one).", "definitions": "A minimum counts if the guest has pulled none of the sheet's atoms from its place and lies within 3.4 Å of the defect's axis, or else only where no other was found. A landing is the lowest such one that an atom dropped from that side relaxed into, which can lie within the sheet, or at which the proposed paths stopped at over 2.3 Å from the middle on that side, if the way from there has the same top. A barrier is the path's top over that landing, so it leaves out the energy to get away again afterwards. The binding energy is the free atom's and the empty sheet's, less that of the deepest minimum that counts, which needn't lie on the path. A height is over the sheet's middle plane, as that lies about the atom. The solid metal is bcc Nb.", "empty_sheet": {"cell": "Te42Mo20", "unstrained_lattice_constant_A": 3.54, "faces_are_alike": true, "widest_straight_channel_radius_to_the_nuclei_A": 2.06, "cell_moment_muB": {"r²SCAN+rVV10": 4.0, "HSE06+rVV10": 4.0, "rev-vdW-DF2": 4.0, "RPBE": 4.0}, "highest_filled_and_lowest_empty_level_from_the_upper_vacuum_eV": {"r²SCAN+rVV10": [-4.87, -4.43], "HSE06+rVV10": [-5.09, -4.28]}, "about": "This is the lowest form that was found from starts near the plain cut. One whose atoms have hopped to other sites could be lower.", "largest_move_as_the_opening_relaxed_A": 0.32}, "free_atom_moment_muB": {"r²SCAN+rVV10": 5.0, "HSE06+rVV10": 5.0, "rev-vdW-DF2": 5.0, "RPBE": 5.0}, "outcome": "A trap lies on the path, out of which the atom has to climb about 7.2 eV in r²SCAN+rVV10, more than the barrier from above. In r²SCAN+rVV10 the opening holds the atom 9.0 eV more tightly than the perfect sheet does, so getting away costs more than passing.", "energies": {"barrier_from_above_eV": {"r²SCAN+rVV10": 0.35, "HSE06+rVV10": 0.13, "rev-vdW-DF2": 0.35, "RPBE": 0.43}, "binding_energy_eV": {"r²SCAN+rVV10": 11.14, "HSE06+rVV10": 11.49, "rev-vdW-DF2": 11.52, "RPBE": 10.5}, "top_over_the_free_atom_eV": {"r²SCAN+rVV10": -3.98, "HSE06+rVV10": -4.24, "rev-vdW-DF2": -4.33, "RPBE": -3.46}, "top_over_the_deepest_minimum_eV": {"r²SCAN+rVV10": 7.16, "HSE06+rVV10": 7.25, "rev-vdW-DF2": 7.2, "RPBE": 7.04}, "deepest_minimum_over_the_solid_metal_eV": {"r²SCAN+rVV10": -4.38}, "top_over_the_solid_metal_eV": {"r²SCAN+rVV10": 2.78}, "deepest_minimum_over_an_adatom_on_the_perfect_sheet_eV": {"r²SCAN+rVV10": -8.98, "HSE06+rVV10": -9.18, "rev-vdW-DF2": -9.13, "RPBE": -8.8}, "top_over_an_adatom_on_the_perfect_sheet_eV": {"r²SCAN+rVV10": -1.82, "HSE06+rVV10": -1.94, "rev-vdW-DF2": -1.93, "RPBE": -1.76}}, "agreement": {"barrier_from_above": "The 4 functionals span 0.30 eV (86% of r²SCAN+rVV10's value), and agree on the sign.", "binding_energy": "The 4 functionals span 1.02 eV (9% of r²SCAN+rVV10's value), and agree on the sign.", "top_over_the_free_atom": "The 4 functionals span 0.87 eV (22% of r²SCAN+rVV10's value), and agree on the sign."}, "landing_from_above": {"height_A": 2.95, "nearest_neighbours_A": {"Te": [2.62, 2.62, 2.62]}, "guest_hirshfeld_moment_muB": 2.08, "guest_bader_charge_e": 0.93, "largest_move_of_a_sheet_atom_A": 0.62, "cell_moment_muB": {"r²SCAN+rVV10": 3.0, "HSE06+rVV10": 3.0, "rev-vdW-DF2": 2.92, "RPBE": 3.0}, "highest_filled_and_lowest_empty_level_from_the_upper_vacuum_eV": {"r²SCAN+rVV10": [-4.67, -4.23], "HSE06+rVV10": [-4.94, -4.25]}}, "deepest_minimum": {"height_A": -0.0, "nearest_neighbours_A": {"Te": [2.76, 2.76, 2.78, 2.78, 2.78, 2.78]}, "guest_hirshfeld_moment_muB": 0.08, "guest_bader_charge_e": 1.21, "largest_move_of_a_sheet_atom_A": 0.36, "cell_moment_muB": {"r²SCAN+rVV10": 1.0, "HSE06+rVV10": 1.0, "rev-vdW-DF2": 1.0, "RPBE": 1.0}, "highest_filled_and_lowest_empty_level_from_the_upper_vacuum_eV": {"r²SCAN+rVV10": [-5.06, -4.9], "HSE06+rVV10": [-5.31, -4.87]}}, "top_of_the_path": {"height_A": 2.14, "nearest_neighbours_A": {"Te": [2.61, 2.62, 2.62]}, "guest_hirshfeld_moment_muB": 1.93, "guest_bader_charge_e": 0.99, "largest_move_of_a_sheet_atom_A": 0.84, "cell_moment_muB": {"r²SCAN+rVV10": 3.0, "HSE06+rVV10": 3.0, "rev-vdW-DF2": 3.0, "RPBE": 3.0}, "highest_filled_and_lowest_empty_level_from_the_upper_vacuum_eV": {"r²SCAN+rVV10": [-4.72, -4.27], "HSE06+rVV10": [-5.04, -4.21]}, "energy_of_bending_the_sheet_alone_eV": 1.52}, "path": {"about": "From above to below, in r²SCAN+rVV10, without the finer mesh. Energies count from the landing from above, and the images' include the smearing's entropy.", "steps": [{"minimum_eV": 0.0, "height_A": 2.95, "nearest_neighbours_A": {"Te": [2.62, 2.62, 2.62]}}, {"hop": "climbed", "top_eV": 0.36, "images_height_A": [2.95, 2.59, 2.14, 1.23, 0.45, 0.16, -0.0], "images_eV": [0.0, 0.14, 0.36, -1.56, -5.31, -6.49, -6.82], "images_cell_moment_muB": [3.0, 3.0, 3.0, 1.0, 1.0, 1.0, 1.0]}, {"minimum_eV": -6.82, "height_A": -0.0, "nearest_neighbours_A": {"Te": [2.76, 2.76, 2.78, 2.78, 2.78, 2.78]}}, {"hop": "a copy of another by symmetry", "top_eV": 0.36, "images_height_A": [0.0, -0.16, -0.45, -1.23, -2.14, -2.59, -2.95], "images_eV": [-6.82, -6.49, -5.31, -1.56, 0.36, 0.14, 0.0], "images_cell_moment_muB": [1.0, 1.0, 1.0, 1.0, 3.0, 3.0, 3.0]}, {"minimum_eV": 0.0, "height_A": -2.95, "nearest_neighbours_A": {"Te": [2.62, 2.62, 2.62]}}], "crosses_this_far_from_the_axis_A": 0.0}, "structures": {"about": "Cartesian positions in Å, from r²SCAN+rVV10, of the guest and of 24 of the sheet's atoms about its way.", "cell": [[15.928, 3.065, 0.0], [-10.619, 12.261, 0.0], [0.0, 0.0, 18.0]], "empty": ["Te 1.80 -1.00 1.67", "Te 1.80 -1.00 -1.67", "Mo -1.86 3.22 0.00", "Te 0.00 1.91 1.51", "Te 0.00 1.90 -1.51", "Mo 3.71 -0.03 0.00", "Te 5.37 -1.05 1.85", "Te 5.37 -1.05 -1.85", "Mo 1.85 3.23 0.00", "Te 3.54 2.03 1.79", "Te 3.54 2.03 -1.79", "Te -3.57 -4.09 1.83", "Te -3.57 -4.09 -1.83", "Mo -1.83 -3.14 0.00", "Te 0.00 -4.06 1.80", "Te 0.00 -4.06 -1.80", "Mo -3.72 -0.03 0.00", "Te -1.80 -1.00 1.67", "Te -1.80 -1.00 -1.67", "Te -3.55 2.03 1.79", "Te -3.55 2.03 -1.79", "Mo 1.83 -3.14 0.00", "Te 3.58 -4.09 1.83", "Te 3.57 -4.09 -1.83"], "landing_from_above": ["Nb 0.03 -0.02 3.10", "Te 2.08 -1.20 2.00", "Te 1.71 -0.98 -1.56", "Mo -1.87 3.14 0.03", "Te -0.02 2.34 1.96", "Te -0.01 1.92 -1.52", "Mo 3.66 0.01 0.02", "Te 5.41 -1.04 1.80", "Te 5.32 -1.02 -1.84", "Mo 1.83 3.14 0.03", "Te 3.57 2.05 1.80", "Te 3.51 2.03 -1.80", "Te -3.59 -4.15 1.81", "Te -3.54 -4.09 -1.83", "Mo -1.81 -3.16 0.03", "Te 0.01 -4.11 1.80", "Te 0.01 -4.05 -1.79", "Mo -3.66 0.04 0.04", "Te -2.04 -1.15 1.96", "Te -1.67 -0.95 -1.52", "Te -3.59 2.07 1.83", "Te -3.53 2.03 -1.81", "Mo 1.83 -3.17 0.02", "Te 3.61 -4.16 1.80", "Te 3.55 -4.09 -1.83"], "deepest_minimum": ["Nb -0.03 -0.01 0.00", "Te 1.81 -1.04 1.82", "Te 1.81 -1.04 -1.82", "Mo -1.79 3.08 0.00", "Te 0.00 2.09 1.82", "Te 0.00 2.09 -1.82", "Mo 3.59 -0.03 0.00", "Te 5.33 -1.03 1.82", "Te 5.33 -1.03 -1.82", "Mo 1.76 3.12 0.00", "Te 3.53 2.04 1.78", "Te 3.53 2.04 -1.78", "Te -3.54 -4.09 1.79", "Te -3.54 -4.09 -1.79", "Mo -1.77 -3.06 0.00", "Te 0.00 -4.08 1.80", "Te 0.00 -4.08 -1.80", "Mo -3.54 0.00 0.00", "Te -1.81 -1.04 1.84", "Te -1.81 -1.04 -1.84", "Te -3.54 2.04 1.80", "Te -3.54 2.04 -1.80", "Mo 1.78 -3.09 0.00", "Te 3.55 -4.10 1.80", "Te 3.55 -4.10 -1.80"], "top_of_the_path": ["Nb 0.04 -0.03 2.35", "Te 2.30 -1.32 2.14", "Te 1.69 -0.96 -1.45", "Mo -1.86 3.17 0.05", "Te -0.01 2.56 2.02", "Te 0.00 1.98 -1.50", "Mo 3.69 -0.03 0.08", "Te 5.49 -1.06 1.81", "Te 5.31 -1.02 -1.83", "Mo 1.82 3.22 0.05", "Te 3.57 2.07 1.81", "Te 3.48 2.00 -1.75", "Te -3.65 -4.22 1.81", "Te -3.54 -4.09 -1.85", "Mo -1.87 -3.19 0.06", "Te 0.01 -4.13 1.82", "Te 0.02 -4.01 -1.75", "Mo -3.69 0.01 0.05", "Te -2.23 -1.28 2.03", "Te -1.72 -0.99 -1.50", "Te -3.60 2.06 1.82", "Te -3.50 2.01 -1.79", "Mo 1.88 -3.17 0.08", "Te 3.67 -4.23 1.81", "Te 3.54 -4.08 -1.82"]}, "run_times": ["relaxation with r²SCAN+rVV10 in our DFT code (3 atoms): 9 s on 8 vCPUs (AMD EPYC).", "starting structures, relaxed by the learned potential PET-MAD-S 1.6 (62 atoms): 40 s on 4 vCPUs (AMD EPYC).", "r²SCAN+rVV10 relaxations in our DFT code, with searches for lower electronic states, 26 runs (62 to 63 atoms): 270 to 2,316 s each on 16 vCPUs (AMD EPYC, Intel Xeon).", "a search for resting places and paths, by the learned potential PET-MAD-S 1.6 (63 atoms): 100 s on 8 vCPUs (AMD EPYC).", "r²SCAN+rVV10 climbing elastic band in our DFT code, with a search for lower electronic states at its top (63 atoms): 3,598 s on 16 vCPUs (Intel Xeon).", "single points in our DFT code, with searches for lower electronic states, by r²SCAN+rVV10, rev-vdW-DF2, RPBE, 5 runs (1 to 63 atoms): 61 to 2,066 s each on 16 vCPUs (AMD EPYC).", "HSE06+rVV10 single point in our DFT code, started from r²SCAN+rVV10's, with searches for lower electronic states, 3 runs (63 atoms): 49 to 139 s each on one H100.", "single points in our DFT code, with searches for lower electronic states, by r²SCAN+rVV10 (62 atoms): 950 s on 16 vCPUs (Intel Xeon).", "HSE06+rVV10 single point in our DFT code, started from r²SCAN+rVV10's, with searches for lower electronic states, 2 runs (1 to 62 atoms): 25 to 86 s each on one H200.", "r²SCAN+rVV10 relaxation of the solid metal in our DFT code (1 atoms): 9 s on 8 vCPUs (AMD EPYC)."]}